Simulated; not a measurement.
{"formula": "LaMg5Ag2", "space_group": "Immm", "property": "electric field gradients and quadrupole couplings", "method": {"name": "r²SCAN", "program": "dft", "known_error": "In our tests on 74 crystals, 83 quadrupole couplings of various elements lay typically 10% from the measured ones, and within 25% four times in five, though small ones can be far off."}, "notes": ["The gradients are for atoms at rest. Vzz is the tensor's principal value of largest size. A coupling is the size of eQVzz/h, for the isotope's tabulated quadrupole moment Q (Stone, IAEA, INDC(NDS)-0833, 2021). A site's number counts its element's sites in the structure's order."], "caution": "Some of these results are doubtful; see the notes after them.", "values": {"sites": {"La": {"Vzz_1e21_V_per_m2": 10.7, "asymmetry": 0.44, "Vzz_axis": "along b", "isotope": "139La", "quadrupole_coupling_size_MHz": 53.4, "highest_NQR_line_MHz": 11.2}, "Mg1": {"Vzz_1e21_V_per_m2": -1.24, "asymmetry": 0.1, "isotope": "25Mg", "quadrupole_coupling_size_MHz": 5.97, "highest_NQR_line_MHz": 1.79}, "Mg2": {"Vzz_1e21_V_per_m2": -0.81, "asymmetry": 0.08, "isotope": "25Mg", "quadrupole_coupling_size_MHz": 3.9, "highest_NQR_line_MHz": 1.17}, "Ag": {"Vzz_1e21_V_per_m2": 2.13, "asymmetry": 0.7}}}, "structure": {"cell": {"a": 4.253, "b": 8.312, "c": 10.667}, "sites": [["La", "2a", 0, 0, 0], ["Mg", "2d", 0.5, 0, 0.5], ["Mg", "8l", 0, 0.1897, 0.3473], ["Ag", "4j", 0.5, 0, 0.241]], "relaxed_in": "r²SCAN", "starting_structure": "a calculated one from the Alexandria database"}, "ground_state": {"method": "r²SCAN", "program": "dft", "energy_above_hull_meV_per_atom": 18, "magnetic_order": "none"}, "notes_on_the_results": {"notes": ["At Mg1, Mg2 and Ag, a coarser mesh of k-points may change the gradient by up to a quarter, or by 0.04 × 10²¹ V/m² where it is small."]}, "run_times": {"this_property": ["r²SCAN single point with electric field gradients, 2 runs (8 atoms): 9 s (1,080 k-points) and 13 s (2,160 k-points) on 16 vCPUs (AMD EPYC)."]}}